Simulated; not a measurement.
{"formula": "Rb3AcPu2O9", "space_group": "P-3m1", "property": "effective masses", "method": {"name": "r²SCAN without spin–orbit coupling or phonons, as the bare bands' conductivity masses, averaged over each edge's carriers at 300 K", "program": "The DFT code and BoltzTraP2 26.3.1"}, "notes": ["A carrier's mass is the harmonic mean over directions.", "The distance to the next band is the least at one k-point, among the states within 0.1 eV of the edge.", "The masses are averaged over magnetic domains.", "The moments are held in their order, which a real crystal may have lost at 300 K. Another order, even of nearly the same energy, can halve or double a heavy mass.", "Values are capped at 50 mₑ. A heavier mass is only rough, and the interpolation's noise can make it far too light.", "In reality an actinide's 5f bands are much changed by spin–orbit coupling and by correlation, which are left out, so the figures for any edge that is made of them are only a rough guide.", "The remaining notes are on the crystal's structure and ground state.", "A partly filled 5f shell has several states in r²SCAN, and a calculation can end in one that is up to 0.1 eV per atom above the lowest, with another gap and another ranking of the magnetic orders.", "r²SCAN puts the filled 5f levels of plutonium too high and the empty ones too low, so the real gap may be much wider than r²SCAN's, as it was by 1.5 to 2 eV in our tests of three dioxides.", "With spin–orbit coupling a gap in r²SCAN is usually too narrow, so it needn't be nearer the real one than the gap without.", "r²SCAN can choose the wrong magnetic order, or give one to a crystal that really has none."], "caution": "Some of these results are doubtful; see the notes after them.", "values": {"electron_mass_mₑ": 14, "electron_masses_by_direction_mₑ": {"in the ab plane": 10, "along c": "over 50"}, "electron_density_of_states_mass_mₑ": 12, "effective_density_of_conduction_states_at_300_K_per_cm3": 1e+21, "conduction_bottom_at": "Γ", "distance_to_the_next_conduction_band_of_its_spin_eV": 0.0, "hole_mass_mₑ": 6.6, "hole_masses_by_direction_mₑ": {"in the ab plane": 4.5, "along c": "over 50"}, "hole_density_of_states_mass_mₑ": 7.7, "effective_density_of_valence_states_at_300_K_per_cm3": 5.3e+20, "valence_top_at": "M", "distance_to_the_next_valence_band_of_its_spin_eV": 0.81}, "structure": {"cell": {"a": 6.231, "c": 7.667}, "sites": [["Rb", "1a", 0, 0, 0], ["Rb", "2d", "1/3", "2/3", 0.3303], ["Ac", "1b", 0, 0, 0.5], ["Pu", "2d", "1/3", "2/3", 0.845], ["O", "3e", 0.5, 0, 0], ["O", "6i", 0.1821, 0.8179, 0.6926]], "relaxed_in": "r²SCAN", "starting_structure": "a calculated one from the Alexandria database"}, "ground_state": {"method": "r²SCAN", "program": "dft", "energy_above_hull_meV_per_atom": 56, "magnetic_order": "antiferromagnetic"}, "notes_on_the_results": {"notes": ["Electrons, whose edge lies at Γ: 10.1 mₑ in the ab plane and 77 along c, with a harmonic mean of 14.2. Their density-of-states mass, with all bands and valleys, is 12.0 mₑ. At the edge's own wavevector, the next band of its spin lies 0.22 eV higher. Among the states within 0.1 eV of the edge, that vertical distance falls to zero.", "Holes, whose edge lies at M: 4.45 mₑ in the ab plane and 350 along c, with a harmonic mean of 6.64. Their density-of-states mass, with all bands and valleys, is 7.69 mₑ. At the edge's own wavevector, the next band of its spin lies 0.99 eV lower. Among the states within 0.1 eV of the edge, that vertical distance falls to about 0.81 eV.", "HSE06 puts the conduction bottom at A, so the electrons' masses may differ from these.", "The gap of these bands, 0.74 eV, is well under HSE06's, 2.51, so their edges may be other states than the real ones, or have other shapes.", "The remaining notes are on the crystal's structure and ground state.", "The ground state's moments on plutonium are the spins alone, without the orbital moments that spin–orbit coupling brings. The real moments on plutonium, and their order, may be quite different, or they may vanish.", "A distortion to a lower symmetry strains the crystal by up to 0.4% and shifts atoms by up to 0.01 Å, which is averaged out in the structure that is given."], "on_the_method": {"known_error": "We have no test on magnets or on bands as narrow as its electrons' and holes', whose masses depend strongly on the functional, and whose real carriers often hop as small polarons."}}, "run_times": {"this_property": ["r²SCAN single point with band energies, 5 runs (15 atoms, 144 k-points, spin-polarised): from 87 s (bands at 69 k-points) to 3.8 min (bands at 260 k-points) on 16 vCPUs (Intel Xeon), summing to 13 min.", "BoltzTraP2, band interpolation and Boltzmann transport (15 atoms, 6 bands, 289 irreducible k-points): 4 s on 4 vCPUs (AMD EPYC).", "Together these used 3.4 vCPU-hours."]}}